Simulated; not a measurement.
{"material": "amorphous SiO₂/largely crystalline HfO₂ with an oxide layer of Pr", "family": "dipole layers between amorphous silica and largely crystalline hafnia", "design": {"dopant": "Pr", "codopant": null, "share": 50}, "added_cations_1e14_per_cm2": {"Pr": 7.26}, "method": "Learned potentials made this structure. NEP89 quenched the two films, and PET-MAD relaxed them, and then, with every mass set to 25 u, melted the middle of the stack at 5000 K, held it at 3200 K for 4.5 ps, cooled it to 1400 K in 9 ps and then to 100 K, and relaxed it. r²SCAN in our DFT code at 500 eV (PAW, Γ point, dipole correction) then relaxed it for up to 12 steps, towards 0.12 eV/Å. Atoms tagged 0 stayed where the potentials put them, and those tagged 2 moved as one body. The undoped stacks' and crystalline oxides' values were calculated beforehand in our DFT code, with the same PAW files. A threshold shift is the vacuum step of a blank, which is the same stack with a layer of HfO₂, less this stack's. The learned potential is poor for open 4f shells, so it melted La in place of Pr, and only the DFT relaxation tells the two apart. There Pr is trivalent, with its 4f electrons held in the core, so their levels are left out of the gap.", "check_against_measurements": "This method missed its check: for six elements, differences between mean shifts were 0.32 V off, where 0.25 was allowed and predicting no change gives 0.44. That supports a large change's direction, and not its size. The other quantities are unchecked. No measured shift was compared for Pr.", "limits": "There is no silicon channel, gate metal or fixed charge, and the layer was put at the interface by hand. The potentials have no explicit long-range electrostatics. PET-MAD's energies favour large dipoles more than r²SCAN's do, so it probably exaggerates differences between layers. The slab's free faces can set its gap. The melt's height is fixed by an assumed volume for each oxide, which the added thickness mostly repeats.", "note": "This is one small glass. Its step scatters from glass to glass by 0.6 to 1.2 V, depending on the layer, so only the mean of many is a prediction. A state's shares are as our DFT code divides it among the atoms, and another division would give other shares.", "caution": "Some of these results are doubtful; see the notes after them.", "zero_of_the_shifts": "The blank only adds HfO₂ to HfO₂, which should shift nothing, yet its vacuum step lies 0.26 ± 0.05 V from that of the stack with no layer, for an unknown cause. So the zero of these shifts is unsure by about that much, and those from the blank were mostly more negative than the measured ones.", "threshold_shift_of_all_cells_V": {"mean": -0.682, "standard_error": 0.071, "cells": 128, "mean_from_the_stack_with_no_layer": -0.417}, "r2SCAN": {"vacuum_step_hafnia_less_silica_eV": -1.83, "slab_gap_eV": 3.644, "highest_filled_state_shares": {"O": 0.96, "Si": 0.03, "Hf": 0.0, "Pr": 0.01}, "lowest_empty_state_shares": {"O": 0.41, "Si": 0.0, "Hf": 0.59, "Pr": 0.01}, "threshold_shift_V": -0.173, "largest_force_left_eV_per_angstrom": 0.106, "dopants": {"Pr": {"effective_coordination_number": 6.11, "oxygen_bond_angstrom": 2.449, "share_of_its_oxygens_on_Si": 0.67, "share_of_its_oxygens_on_Hf": 0.49}}, "Si_O_Si_bridges": 35, "oxygens_on_one_Si": 26, "O_O_bonds": 0}, "structure_from_the_learned_potentials": {"cell_angstrom": [10.5, 10.5, 30.0], "elements": "O O Si O Si Si Si O O O O Si O O O O O O O Si O Si O Si O Si Si O O Si O Si O O O O O Si O O Si O Si Si O O Si O O O O Si Si O O O Si O Si O O O O O O O O Si O Si Si O Hf O O Hf O Hf O O Hf O Hf O O O O O Hf Hf O O Hf O O O O Hf O O Hf O O O O O O O Hf Hf O O O O Hf O Hf O Hf Hf O O Hf Hf Hf O O Hf O O Hf O Hf O O O O Hf O Hf O O O O O O O O Pr O Pr O Pr Pr Pr Pr O O O Pr O O Pr O", "tags": "01110001101101101001010101101101101111000100010111111011000110001001110122111111122221211221121121211211112212212122222112221121222221112211212111111111111111111111", "positions_angstrom": [[1.367, 3.552, 9.118], [10.286, 2.3, 10.855], [7.081, 4.558, 9.53], [3.24, 0.453, 15.366], [2.68, 0.043, 7.323], [1.785, 3.06, 7.622], [7.221, 2.867, 6.007], [5.038, 6.606, 12.392], [8.868, 9.019, 10.958], [1.906, 1.447, 7.555], [7.575, 5.536, 18.175], [3.701, 7.471, 12.175], [5.672, 4.278, 8.71], [3.46, 8.475, 13.426], [8.836, 2.188, 15.421], [3.459, 10.0, 8.669], [7.28, 4.068, 14.844], [0.466, 3.497, 6.697], [2.461, 7.602, 8.648], [3.081, 2.358, 12.72], [6.526, 1.433, 5.606], [3.538, 4.384, 15.161], [8.234, 2.994, 7.359], [7.627, 10.053, 10.629], [9.153, 5.465, 6.629], [7.957, 7.425, 14.694], [8.676, 2.498, 11.057], [6.089, 9.77, 6.84], [8.033, 1.03, 11.014], [3.555, 10.18, 16.794], [8.081, 5.749, 8.947], [0.008, 8.718, 10.925], [2.432, 2.8, 11.308], [5.876, 3.805, 6.22], [5.89, 0.888, 18.536], [0.03, 7.056, 10.817], [0.566, 4.618, 11.469], [1.046, 3.295, 10.666], [10.291, 7.312, 7.942], [7.688, 7.738, 7.417], [4.943, 3.433, 7.53], [8.122, 6.227, 13.573], [8.811, 6.591, 7.75], [9.366, 3.856, 6.477], [3.839, 0.305, 6.175], [3.831, 8.374, 10.795], [5.399, 0.698, 6.572], [7.07, 8.534, 13.954], [8.29, 3.236, 12.427], [6.591, 5.07, 10.966], [2.472, 6.441, 11.854], [0.886, 6.17, 11.886], [7.269, 2.486, 15.418], [5.242, 8.067, 8.63], [8.012, 3.277, 9.812], [4.513, 1.71, 12.478], [3.756, 8.474, 9.201], [8.5, 3.417, 5.087], [6.584, 8.789, 8.007], [6.397, 9.552, 11.52], [2.244, 5.251, 15.467], [1.533, 9.385, 7.026], [3.312, 3.668, 7.32], [7.314, 9.8, 9.056], [9.369, 7.797, 15.421], [0.505, 9.265, 9.419], [5.182, 1.82, 7.762], [6.431, 10.1, 17.697], [1.918, 1.532, 13.477], [1.726, 1.11, 15.034], [1.046, 8.33, 8.205], [0.702, 9.075, 12.298], [8.427, 9.578, 23.378], [4.929, 0.513, 24.906], [7.277, 6.775, 16.054], [1.427, 8.228, 18.577], [7.901, 6.614, 20.625], [10.243, 2.931, 20.48], [1.978, 6.864, 20.03], [4.785, 4.383, 21.261], [10.169, 9.966, 20.626], [10.174, 5.446, 23.097], [1.422, 4.326, 23.382], [3.177, 0.19, 23.094], [3.175, 5.437, 23.088], [3.273, 9.01, 19.348], [10.177, 0.195, 23.086], [6.704, 8.955, 18.838], [4.793, 2.674, 18.078], [6.677, 6.913, 24.479], [1.425, 0.512, 24.907], [4.161, 1.649, 20.47], [6.34, 5.032, 16.522], [1.422, 2.954, 24.857], [10.416, 2.812, 18.545], [5.235, 6.831, 20.351], [4.922, 2.955, 24.861], [6.402, 5.113, 19.788], [3.174, 2.911, 22.9], [5.144, 9.76, 16.674], [6.736, 8.256, 20.68], [8.424, 5.765, 24.913], [0.775, 10.226, 18.874], [10.131, 5.525, 18.954], [3.326, 0.851, 17.939], [10.092, 8.114, 19.768], [10.175, 8.168, 22.9], [6.676, 8.167, 22.896], [3.544, 7.76, 20.851], [10.176, 6.916, 24.485], [4.926, 5.764, 24.902], [1.489, 1.801, 20.72], [10.177, 2.919, 22.899], [5.144, 4.862, 18.138], [3.177, 6.91, 24.475], [3.176, 8.163, 22.892], [10.177, 1.662, 24.48], [6.678, 0.194, 23.089], [6.677, 1.66, 24.484], [2.698, 0.42, 19.888], [8.255, 9.521, 21.29], [8.427, 0.512, 24.906], [1.426, 9.577, 23.378], [3.176, 1.66, 24.485], [9.9, 6.176, 20.696], [5.03, 9.362, 21.291], [8.425, 8.207, 24.852], [3.091, 3.405, 20.828], [4.925, 8.205, 24.85], [8.428, 2.954, 24.854], [4.925, 4.322, 23.382], [6.677, 5.442, 23.09], [8.426, 4.329, 23.384], [0.66, 10.422, 15.272], [6.366, 3.16, 19.553], [8.811, 4.312, 21.147], [1.428, 8.206, 24.851], [4.927, 9.576, 23.378], [3.054, 3.489, 18.886], [9.199, 6.484, 17.192], [1.428, 5.764, 24.908], [0.657, 7.132, 17.174], [6.671, 2.915, 22.903], [9.158, 1.23, 20.391], [0.372, 6.266, 13.399], [3.427, 3.703, 13.636], [1.568, 9.617, 21.285], [4.93, 5.229, 15.038], [1.206, 8.204, 14.578], [3.832, 3.267, 16.323], [5.346, 10.191, 13.637], [6.328, 1.647, 14.451], [5.894, 3.955, 12.921], [6.645, 1.331, 20.759], [9.85, 0.985, 17.066], [1.349, 4.324, 17.418], [7.783, 10.414, 16.928], [9.702, 4.931, 16.251], [2.535, 8.939, 16.879], [9.685, 4.262, 14.065], [1.182, 2.348, 15.912], [6.533, 2.92, 16.84], [7.134, 7.236, 11.737], [1.245, 4.374, 21.218]]}, "structure_after_r2SCAN": {"cell_angstrom": [10.5, 10.5, 30.0], "elements": "O O Si O Si Si Si O O O O Si O O O O O O O Si O Si O Si O Si Si O O Si O Si O O O O O Si O O Si O Si Si O O Si O O O O Si Si O O O Si O Si O O O O O O O O Si O Si Si O Hf O O Hf O Hf O O Hf O Hf O O O O O Hf Hf O O Hf O O O O Hf O O Hf O O O O O O O Hf Hf O O O O Hf O Hf O Hf Hf O O Hf Hf Hf O O Hf O O Hf O Hf O O O O Hf O Hf O O O O O O O O Pr O Pr O Pr Pr Pr Pr O O O Pr O O Pr O", "tags": "01110001101101101001010101101101101111000100010111111011000110001001110122111111122221211221121121211211112212212122222112221121222221112211212111111111111111111111", "positions_angstrom": [[1.367, 3.552, 9.118], [10.274, 2.301, 10.838], [7.074, 4.568, 9.539], [3.261, 0.404, 15.301], [2.68, 0.043, 7.323], [1.785, 3.06, 7.622], [7.221, 2.867, 6.007], [5.057, 6.617, 12.397], [8.861, 8.962, 10.944], [1.906, 1.447, 7.555], [7.595, 5.463, 18.143], [3.721, 7.476, 12.169], [5.672, 4.278, 8.71], [3.469, 8.481, 13.422], [8.849, 2.173, 15.34], [3.459, 10.0, 8.669], [7.309, 4.075, 14.802], [0.466, 3.497, 6.697], [2.461, 7.602, 8.648], [3.102, 2.313, 12.662], [6.526, 1.433, 5.606], [3.555, 4.342, 15.102], [8.234, 2.994, 7.359], [7.632, 10.022, 10.627], [9.153, 5.465, 6.629], [8.01, 7.453, 14.723], [8.661, 2.479, 11.036], [6.089, 9.77, 6.84], [8.059, 0.996, 10.994], [3.558, 10.116, 16.723], [8.081, 5.749, 8.947], [0.012, 8.69, 10.918], [2.434, 2.758, 11.266], [5.876, 3.805, 6.22], [5.887, 0.83, 18.461], [0.058, 7.029, 10.798], [0.589, 4.597, 11.494], [1.045, 3.279, 10.658], [10.291, 7.312, 7.942], [7.688, 7.738, 7.417], [4.943, 3.433, 7.53], [8.185, 6.254, 13.599], [8.811, 6.591, 7.75], [9.366, 3.856, 6.477], [3.839, 0.305, 6.175], [3.828, 8.385, 10.795], [5.399, 0.698, 6.572], [7.124, 8.556, 13.976], [8.261, 3.206, 12.408], [6.608, 5.084, 10.98], [2.495, 6.438, 11.858], [0.913, 6.159, 11.881], [7.288, 2.488, 15.352], [5.242, 8.067, 8.63], [7.98, 3.265, 9.807], [4.533, 1.664, 12.417], [3.756, 8.474, 9.201], [8.5, 3.417, 5.087], [6.584, 8.789, 8.007], [6.408, 9.525, 11.532], [2.261, 5.214, 15.393], [1.533, 9.385, 7.026], [3.312, 3.668, 7.32], [7.314, 9.8, 9.056], [9.42, 7.797, 15.471], [0.505, 9.265, 9.419], [5.182, 1.82, 7.762], [6.433, 10.039, 17.633], [1.932, 1.501, 13.424], [1.746, 1.065, 14.973], [1.046, 8.33, 8.205], [0.706, 9.041, 12.292], [8.393, 9.487, 23.302], [4.895, 0.423, 24.829], [7.31, 6.767, 16.054], [1.421, 8.15, 18.517], [7.912, 6.552, 20.576], [10.196, 2.869, 20.344], [1.945, 6.812, 20.015], [4.743, 4.31, 21.193], [10.127, 9.9, 20.523], [10.14, 5.355, 23.021], [1.388, 4.236, 23.306], [3.143, 0.099, 23.018], [3.141, 5.346, 23.011], [3.24, 8.938, 19.297], [10.143, 0.104, 23.01], [6.664, 8.89, 18.779], [4.806, 2.637, 18.007], [6.643, 6.822, 24.403], [1.391, 0.421, 24.831], [4.128, 1.575, 20.411], [6.363, 5.019, 16.474], [1.388, 2.863, 24.78], [10.392, 2.693, 18.428], [5.22, 6.754, 20.294], [4.888, 2.865, 24.784], [6.416, 5.029, 19.742], [3.14, 2.821, 22.824], [5.15, 9.705, 16.596], [6.723, 8.162, 20.603], [8.39, 5.675, 24.837], [0.729, 10.149, 18.777], [10.163, 5.382, 18.936], [3.318, 0.772, 17.876], [10.07, 8.026, 19.679], [10.141, 8.078, 22.824], [6.642, 8.076, 22.82], [3.535, 7.687, 20.782], [10.142, 6.825, 24.408], [4.892, 5.673, 24.826], [1.443, 1.745, 20.611], [10.143, 2.828, 22.823], [5.162, 4.804, 18.092], [3.143, 6.82, 24.399], [3.142, 8.072, 22.815], [10.144, 1.571, 24.404], [6.644, 0.104, 23.012], [6.643, 1.569, 24.408], [2.667, 0.363, 19.805], [8.215, 9.453, 21.211], [8.393, 0.421, 24.83], [1.392, 9.486, 23.302], [3.142, 1.57, 24.408], [9.915, 6.09, 20.651], [5.012, 9.3, 21.219], [8.392, 8.117, 24.776], [3.054, 3.334, 20.748], [4.891, 8.114, 24.773], [8.394, 2.863, 24.778], [4.892, 4.232, 23.305], [6.643, 5.351, 23.014], [8.392, 4.238, 23.308], [0.685, 10.374, 15.215], [6.357, 3.087, 19.513], [8.775, 4.237, 21.087], [1.394, 8.115, 24.774], [4.893, 9.486, 23.302], [3.045, 3.442, 18.815], [9.228, 6.413, 17.184], [1.394, 5.674, 24.832], [0.729, 6.964, 17.159], [6.637, 2.824, 22.827], [9.102, 1.177, 20.341], [0.39, 6.26, 13.389], [3.46, 3.66, 13.574], [1.514, 9.561, 21.208], [4.952, 5.176, 14.988], [1.255, 8.152, 14.549], [3.824, 3.222, 16.264], [5.361, 10.175, 13.607], [6.326, 1.67, 14.389], [5.887, 3.924, 12.907], [6.603, 1.203, 20.687], [9.862, 0.906, 16.941], [1.345, 4.236, 17.31], [7.798, 10.335, 16.891], [9.707, 4.884, 16.212], [2.54, 8.871, 16.812], [9.646, 4.289, 13.992], [1.198, 2.292, 15.861], [6.541, 2.896, 16.777], [7.164, 7.236, 11.791], [1.202, 4.305, 21.154]]}, "notes_on_the_results": {"known_limit": "Where our DFT code holds a lanthanide's 4f shell in the core, it uses pslibrary's PAW files with an added f projector. That projector was set by agreement with VASP, so a repeat in VASP isn't wholly independent. "}, "run_times": ["melt and quench of 2 cells with the learned potential PET-MAD, 64 runs (164 atoms): 1,977 to 4,476 s each on 4 vCPUs (AMD EPYC, Intel Xeon).", "r²SCAN relaxation in our DFT code, 128 runs (164 atoms): 141 to 1,120 s each on 16 vCPUs (AMD EPYC, Intel Xeon).", "HSE06 single point in our DFT code, 4 runs (164 atoms): 504 to 854 s each on 16 vCPUs (AMD EPYC, Intel Xeon)."]}